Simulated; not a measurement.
{"formula": "BiAuOTe", "space_group": "P4/nmm", "property": "effective masses", "method": {"name": "r²SCAN without spin–orbit coupling or phonons, as the bare bands' conductivity masses, averaged over each edge's carriers at 300 K", "program": "The DFT code and BoltzTraP2 26.3.1"}, "notes": ["A carrier's mass is the harmonic mean over directions.", "The distance to the next band is the least at one k-point, among the states within 0.1 eV of the edge.", "Spin–orbit coupling on its heavy atoms can change the masses markedly.", "Coordinates of k are in the reciprocal axes of the conventional cell.", "The remaining notes are on the crystal's structure and ground state.", "The ground state's two gaps alone don't show whether spin–orbit coupling has inverted the bands.", "Without spin–orbit coupling, the gap in r²SCAN of a compound of Pb, Bi or Po can be far wider than the real one, as it is in PbTe and Bi₂Te₃.", "With spin–orbit coupling a gap in r²SCAN is usually too narrow, unless the bands are inverted, so it needn't be nearer the real one than the gap without."], "caution": "Some of these results are doubtful; see the notes after them.", "values": {"electron_mass_mₑ": 0.18, "electron_masses_by_direction_mₑ": {"in the ab plane": 0.13, "along c": 2.5}, "electron_density_of_states_mass_mₑ": 0.33, "effective_density_of_conduction_states_at_300_K_per_cm3": 4.7e+18, "conduction_bottom_at": "Z", "distance_to_the_next_conduction_band_eV": 0.13, "hole_mass_mₑ": 0.41, "hole_masses_by_direction_mₑ": {"in the ab plane": 0.3, "along c": 2.1}, "hole_density_of_states_mass_mₑ": 1.8, "effective_density_of_valence_states_at_300_K_per_cm3": 6.2e+19, "valence_top_at": "near k = (0.38, 0, 0.5)", "distance_to_the_next_valence_band_eV": 0.03}, "structure": {"origin_choice": 2, "cell": {"a": 4.054, "c": 10.251}, "sites": [["Bi", "2c", 0.25, 0.25, 0.3812], ["Au", "2a", 0.75, 0.25, 0], ["O", "2b", 0.75, 0.25, 0.5], ["Te", "2c", 0.25, 0.25, 0.795]], "relaxed_in": "r²SCAN", "starting_structure": "a calculated one from the Open Quantum Materials Database"}, "ground_state": {"method": "r²SCAN", "program": "dft", "energy_above_hull_meV_per_atom": 99, "magnetic_order": "none"}, "notes_on_the_results": {"notes": ["HSE06 puts the conduction bottom at Γ, so the electrons' masses may differ from these.", "Spin–orbit coupling may invert these bands, which would make these masses false."], "on_the_method": {"known_error": "Spin–orbit coupling takes much of this crystal's gap, so these masses can be far off, which our tests don't cover."}}, "run_times": {"this_property": ["r²SCAN single point with band energies, 2 runs (8 atoms, 128 k-points): 7 s (bands at 1 k-point) and 12 s (bands at 40 k-points) on 4 vCPUs (AMD EPYC).", "r²SCAN single point with band energies, 5 runs (8 atoms, 128 k-points): from 10 s (bands at 247 k-points) to 14 s (bands at 320 k-points) on 16 vCPUs (AMD EPYC), summing to 60 s.", "BoltzTraP2, band interpolation and Boltzmann transport (8 atoms, 4 bands, 695 irreducible k-points): 17 s on 4 vCPUs (AMD EPYC).", "Together these used 18 vCPU-minutes."]}}